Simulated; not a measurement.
{"formula": "KWSbO6", "space_group": "Ima2", "property": "refractive index and optical absorption", "method": {"name": "r²SCAN by independent particles, moved to HSE06's gap, without excitons, local fields, phonons or spin–orbit coupling", "program": "dft", "known_error": "In our tests on 54 crystals with direct gaps over 1.2 eV, it missed the refractive index measured below the gap by 3% on average, while Abbe numbers were about a quarter too high, and absorption near the edge was often only half the measured."}, "notes": ["If p, d or f levels of W and Sb form a band edge, spin–orbit coupling mixes them, which can brighten a weak or forbidden transition, though not one that parity forbids, and can shrink the spread between polarisations.", "The onsets share the error of HSE06's gap. In our tests on 35 oxides of early transition metals to which it gave over 4 eV, HSE06's gap was always wider than the measured one, mostly an edge of absorption, by 1.0 eV on average.", "Coordinates of k are in the reciprocal axes of the conventional cell.", "The remaining notes are on the crystal's structure and ground state.", "In a wide-gap oxide of Ti, V, Nb, Ta, Mo or W, the gap in r²SCAN is typically 0 to 15% below the measured edge of absorption, by our tests."], "caution": "Some of these results are doubtful; see the notes after them.", "structure": {"cell": {"a": 7.19, "b": 10.099, "c": 7.54}, "sites": [["K", "4b", 0.25, 0.156, 0], ["W", "4b", 0.25, 0.7384, 0.1762], ["Sb", "4a", 0, 0, 0.3936], ["O", "4b", 0.25, 0.0778, 0.3867], ["O", "4b", 0.25, 0.6804, 0.3969], ["O", "8c", 0.0645, 0.629, 0.706], ["O", "8c", 0.0631, 0.6286, 0.0805]], "relaxed_in": "r²SCAN", "starting_structure": "a calculated one from the Materials Project"}, "values": {"refractive_index_at_long_wavelengths": 1.91, "electronic_permittivity": 3.64, "refractive_index_at_589_nm": 1.96, "refractive_index_at_589_nm_by_polarisation": {"along a": 1.94, "along b": 1.98, "along c": 1.95}, "birefringence_at_long_wavelengths": 0.025, "birefringence_at_589_nm": 0.033, "abbe_number": 26, "onset_of_direct_absorption_at_1_per_μm_eV": 4.71, "onset_above_band_gap_eV": 0.26, "onset_of_direct_absorption_at_10_per_μm_eV": 4.96, "direct_absorption_at_589_nm_per_μm": 0, "efficiency_of_an_ideal_solar_cell_0.5_μm_thick_by_direct_absorption_percent": 0.0}, "ground_state": {"method": "r²SCAN", "program": "dft", "energy_above_hull_meV_per_atom": 0, "magnetic_order": "none"}, "notes_on_the_results": {"notes": ["Every transition is moved up by 1.05 eV, which makes the least direct gap 4.67 eV, as in HSE06. The band gap in HSE06 is 4.45 eV, and without phonons nothing is absorbed between the two.", "The transition across r²SCAN's least direct gap, at a point near k = (0.42, 0, 0), is weak: its Kane energy 2|p|²/m is 0.05 eV, as a mean over polarisations (0.00 along a, 0.00 along b and 0.16 along c). The first transition at that point whose mean Kane energy is 1 eV or more lies 1.46 eV higher.", "Some polarisation reaches 1 per μm at 4.68 eV, and at 4.80 eV all of them do, a spread of 0.12 eV. By axis, it is first reached at 4.80 eV along a, 4.76 eV along b and 4.68 eV along c.", "Up to 12 eV, the mean ε₂, smoothed by 0.1 eV, has peaks of 6.0 at 6.3 eV and 3.3 at 11.0 eV.", "Spin–orbit coupling, which is left out, narrows the least direct gap by 0.11 eV, and may move the onsets by as much.", "The remaining notes are on the crystal's structure and ground state.", "The crystal's relaxation moved far from the starting structure."]}, "run_times": {"this_property": ["HSE06 single point with band energies (18 atoms, 3×3×3 k-mesh, bands at 7 k-points): 30 s on 16 vCPUs (Intel Xeon 6975P-C).", "r²SCAN single point with independent-particle optics (18 atoms, 72 k-points, 36-point k-mesh for the optics, 142 bands, k·p interpolation between the k-points): 1.7 min on 4 vCPUs (Intel Xeon).", "r²SCAN single point with independent-particle optics (18 atoms, 72 k-points, 1 k-point for the optics, 43 empty bands): 60 s on 4 vCPUs (Intel Xeon).", "Together these used 19 vCPU-minutes."]}}